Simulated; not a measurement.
{"formula": "Sc2HfP3", "space_group": "C2/m", "property": "orbital make-up of the electronic states", "method": {"name": "r²SCAN, with Löwdin's projections of the states", "program": "our DFT code", "known_error": "In our tests on 61 crystals, our DFT code and VASP agreed within 0.05 eV on a centre and 1 point on a share nine times in ten, but another choice of orbitals often changes a share by 10 to 60% of itself, and typically moves a centre by 0.1 eV, or by 0.3 for an early metal's d and 0.7 for a metal's p."}, "notes": ["Our DFT code projects the states on free atoms' orbitals, made orthogonal by Löwdin's method, and our own script averages over energy, so counts and shares are approximate.", "A shell's centre is the mean energy of the middle 80% of its filled states, over all its element's atoms, and its marks are the means around their 10% and 90% points. Its count includes its share of the bonds, so a formally empty shell has one too.", "Energies are from the Fermi level, and states are counted down to −17 eV. A shell may have gaps between its marks, so its centre is a mean and needn't be a level. Weight in a distant band can pull a mark far out, and the centre too.", "Densities of states are of both spins, and are converged to about 5%, except beside narrow peaks and in dips. Those at the Fermi level are averaged over about 0.1 eV, so beside a steep edge they take in its tail.", "The rest of the states lies in shells that aren't named, such as most elements' outer s, or in no orbital, as between the atoms. Most metals' empty p shells aren't projected on, so their neighbours' counts and shares take in part of that weight.", "The d shell of Sc is wide enough to take in part of the neighbours' states, so its weight in the filled states and at the Fermi level can be too high.", "These states are calculated without spin–orbit coupling, which would split Hf 5d."], "structure": {"cell": {"a": 6.461, "b": 11.191, "c": 6.472, "beta": 109.43}, "sites": [["Sc", "2a", 0, 0, 0], ["Sc", "2d", 0, 0.5, 0.5], ["Sc", "4g", 0, 0.3343, 0], ["Hf", "4h", 0, 0.1667, 0.5], ["P", "4i", 0.2472, 0, 0.7475], ["P", "8j", 0.2496, 0.1676, 0.2521]], "relaxed_in": "r²SCAN", "starting_structure": "a calculated one from the Alexandria database"}, "values": {"filled_shells": {"Sc 3d": {"electrons_per_atom": 1.9, "centre_eV": -3.26, "lower_mark_eV": null, "upper_mark_eV": -1.0}, "Hf 5d": {"electrons_per_atom": 3.0, "centre_eV": null, "lower_mark_eV": null, "upper_mark_eV": -1.3}, "P 3p": {"electrons_per_atom": 4.0, "centre_eV": -3.61, "lower_mark_eV": -5.3, "upper_mark_eV": -2.1}}, "states_at_the_fermi_level_per_eV_per_atom": 0.25, "mean_states_per_eV_per_atom_in_ranges_from_the_fermi_level": {"−1.5 to 0 eV": 0.15, "−0.3 to 0 eV": 0.21, "0 to 0.3 eV": 0.33, "0 to 1.5 eV": 0.49}, "shares_at_the_fermi_level_percent": {"Sc 3d": 44, "Hf 5d": 31, "P 3p": 17, "the rest": 7}, "states_at_the_fermi_level_per_eV_per_atom_of_its_element": {"Sc 3d": 0.33, "Hf 5d": 0.47, "P 3p": 0.086}}, "ground_state": {"method": "r²SCAN", "program": "our DFT code", "energy_above_hull_meV_per_atom": 0, "magnetic_order": "none"}, "notes_on_the_results": {"notes": ["Part of Hf 5d lies far down, among the s bands, which pull its lower mark down to −9.7 eV, and can pull its centre too, which comes out at −4.07 eV, so neither is given as a value.", "Part of Sc 3d lies far down, among the s bands, which pull its lower mark down to −8.3 eV, so that isn't given as a value.", "Within 1.5 eV of the Fermi level the density of states, per eV and atom and averaged over about 0.1 eV, is highest (0.81) at the upper end of that range. Within 1.5 eV of the Fermi level it is lowest (0.11) at −1.15 eV."]}, "run_times": {"this_property": ["Our DFT code, r²SCAN single point with density of states (12 atoms, 294 k-points, 1,584-point k-mesh for the density of states): 58 s on 16 vCPUs (AMD EPYC)."]}}